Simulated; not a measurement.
{"formula": "Zr9Mo4B", "space_group": "P6_3/mmc", "property": "plasma frequency and Fermi velocity", "method": {"name": "r²SCAN", "program": "The DFT code and BoltzTraP2 26.3.1", "known_error": "In our tests on 28 metals, its plasma frequencies missed the measured ones by 13% in the median and were mostly too high, most of all in the magnets Fe and FeSn, at 1.7 and 2.6 times the measured."}, "notes": ["BoltzTraP2 interpolated the bands from 576 irreducible k-points. The sums over the Fermi surface are at 300 K, without spin–orbit coupling. The plasma frequency is Drude's, unscreened. All electrons are taken to have one mean free path λ, which isn't calculated. Correlations that make electrons heavier are left out."], "values": {"plasma_frequency_eV": 1.88, "rms_fermi_velocity_1e5_m_per_s": 1.97, "resistivity_times_mean_free_path_1e-16_ohm_m2": 29.8, "lowest_plasma_frequency_eV": 1.67, "highest_plasma_frequency_eV": 2.24, "resistivity_times_mean_free_path_along_best_axis_1e-16_ohm_m2": 21.5, "resistivity_times_mean_free_path_along_worst_axis_1e-16_ohm_m2": 36.9}, "structure": {"cell": {"a": 8.635, "c": 8.569}, "sites": [["Zr", "6h", 0.5399, 0.0798, 0.25], ["Zr", "12k", 0.2032, 0.4064, 0.0558], ["Mo", "2a", 0, 0, 0], ["Mo", "6h", 0.8907, 0.7814, 0.25], ["B", "2c", "1/3", "2/3", 0.25]], "relaxed_in": "r²SCAN", "starting_structure": "a calculated one from the Materials Project"}, "ground_state": {"method": "r²SCAN", "program": "dft", "energy_above_hull_meV_per_atom": 35, "magnetic_order": "none"}, "notes_on_the_results": {"notes": ["The plasma frequency is 1.67 eV in the ab plane and 2.24 along c, with a root mean square of 1.88. On their own k-mesh, these sums have 0.68 states per eV and atom at the Fermi level.", "The resistivity times λ is 36.9 × 10⁻¹⁶ Ω m² in the ab plane and 21.5 along c, with a harmonic mean of 29.8."]}, "run_times": {"this_property": ["r²SCAN single point with band energies, 9 runs (28 atoms, 5×5×5 k-mesh): from 29 s (bands at 50 k-points) to 2.4 min (bands at 576 k-points) on 16 vCPUs (AMD EPYC), summing to 12 min.", "BoltzTraP2, band interpolation and Boltzmann transport, 5 runs (28 atoms): from 3 s (16 bands, 28 irreducible k-points) to 9 s (17 bands, 576 irreducible k-points) on 4 vCPUs (AMD EPYC), summing to 23 s.", "Together these used 3.1 vCPU-hours."]}}